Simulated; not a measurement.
{"formula": "CsOsCl6", "space_group": "R-3m", "property": "orbital make-up of the electronic states", "method": {"name": "r²SCAN+rVV10, with Löwdin's projections of the states", "program": "our DFT code", "known_error": "In our tests on 61 crystals, our DFT code and VASP agreed within 0.05 eV on a centre and 1 point on a share nine times in ten, but another choice of orbitals often changes a share by 10 to 60% of itself, and typically moves a centre by 0.1 eV, or by 0.3 for an early metal's d and 0.7 for a metal's p."}, "notes": ["Our DFT code projects the states on free atoms' orbitals, made orthogonal by Löwdin's method, and our own script averages over energy, so counts and shares are approximate.", "A shell's centre is the mean energy of the middle 80% of its filled states, over all its element's atoms, and its marks are the means around their 10% and 90% points. Its count includes its share of the bonds, so a formally empty shell has one too.", "Energies are from the valence-band top, and states are counted down to −12 eV, or −17 for Cs 5p and Cl 3p. A shell may have gaps between its marks, so its centre is a mean and needn't be a level. Weight in a distant band can pull a mark far out, and the centre too.", "The shares of the highest filled and the lowest empty state are means over any states that are degenerate with them. Those within 0.3 eV can differ, since a flatter band nearby can outweigh that state.", "The rest of the states lies in shells that aren't named, such as most elements' outer s, or in no orbital, as between the atoms. Most metals' empty p shells aren't projected on, so their neighbours' counts and shares take in part of that weight.", "The empty d shell of Cs isn't projected on, so the other atoms' shares take in part of that weight.", "These states are calculated without spin–orbit coupling, which would split Cs 5p and Os 5d.", "The remaining notes are on the crystal's structure and ground state.", "Without a U, the gap in r²SCAN+rVV10 of a compound with moments on an open d shell can be several times too narrow.", "With spin–orbit coupling a gap in r²SCAN+rVV10 is usually too narrow, so it needn't be nearer the real one than the gap without.", "The magnetic orders were compared without spin–orbit coupling, which is strong on Os, and can change which is lowest.", "r²SCAN+rVV10 can choose the wrong magnetic order, or give one to a crystal that really has none."], "structure": {"cell": {"a": 9.516, "c": 8.663}, "sites": [["Cs", "3a", 0, 0, 0], ["Os", "3b", 0, 0, 0.5], ["Cl", "18h", 0.1141, 0.8859, 0.6542]], "relaxed_in": "r²SCAN+rVV10", "starting_structure": "a calculated one, made by putting other elements into a structure from the Materials Project or the Crystallography Open Database and relaxing it with the learned potential PET-OMat"}, "values": {"filled_shells": {"Cs 5p": {"electrons_per_atom": 6.0, "centre_eV": -6.28, "lower_mark_eV": -6.4, "upper_mark_eV": -5.5}, "Os 5d": {"electrons_per_atom": 5.7, "centre_eV": -3.6, "lower_mark_eV": -4.8, "upper_mark_eV": -0.2}, "Cl 3p": {"electrons_per_atom": 5.4, "centre_eV": -1.95, "lower_mark_eV": -4.5, "upper_mark_eV": -0.4}}, "shares_within_0.3_eV_of_the_valence_band_top_percent": {"Cl 3p": 68, "Os 5d": 31, "the rest": 1}, "shares_within_0.3_eV_of_the_conduction_band_bottom_percent": {"Os 5d": 61, "Cl 3p": 36, "the rest": 2}, "shares_of_the_highest_filled_state_percent": {"Cl 3p": 72, "Os 5d": 27, "the rest": 1}, "shares_of_the_lowest_empty_state_percent": {"Os 5d": 63, "Cl 3p": 35, "the rest": 2}}, "ground_state": {"method": "r²SCAN+rVV10", "program": "our DFT code", "energy_above_hull_meV_per_atom": 24, "magnetic_order": "antiferromagnetic"}, "notes_on_the_results": {"notes": ["The highest energy at which Cs 5p holds most of the states is −6.19 eV, and the next band begins 0.95 eV above that.", "The remaining notes are on the crystal's structure and ground state.", "The crystal lies 24 meV per atom above another structure of this formula, one from OQMD in space group C2/c."]}, "run_times": {"this_property": ["Our DFT code, r²SCAN+rVV10 single point with density of states (16 atoms, 4×4×4 k-mesh, 8×8×8 k-mesh for the density of states, spin-polarised): 30 s on 16 vCPUs (AMD EPYC)."]}}